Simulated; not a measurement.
{"formula": "Ta3Al3C", "space_group": "Fd-3m", "property": "optical response and colour of a metal", "method": {"name": "r²SCAN", "program": "dft", "known_error": "In our tests on 21 metals, its reflectance near 633 nm missed the measured one by 4 percentage points in the median, but by 19 to 28 in copper, TiN and AuAl₂, and in an earlier test by 38 in VN."}, "notes": ["The spectrum is that of independent particles, without local fields or spin–orbit coupling. The free electrons' damping isn't calculated, but taken as 0.1 eV. The transitions between bands are smeared by 0.1 eV, and their lifetimes, which would smooth peaks and dips, are left out.", "A reflectance is a flat surface's at normal incidence, and the colour is that of its mirror reflection in daylight. They and ε are means over polarisations. The film is free-standing and has that mean ε, and the sunlight is AM1.5G. The sphere is far smaller than the wavelength, and a value for a range is a mean over photon energy. The dip is the lowest clear local minimum from 390 to 750 nm, and its place is only rough.", "The lowest plasmon is taken as the first energy at which ε₁ rises through zero with an ε₂ under 2, or under 5 if that zero is sharp. The strongest peak of energy loss can lie far higher. Over 8 eV ε₁ often grazes zero, so the plasmon can be many eV wide, and another zero could have counted. Its energy hasn't been tested against measurement."], "structure": {"origin_choice": 2, "cell": {"a": 11.737}, "sites": [["Ta", "48f", 0.4351, 0.125, 0.125], ["Al", "16c", 0, 0, 0], ["Al", "32e", 0.2123, 0.2123, 0.2123], ["C", "16d", 0.5, 0.5, 0.5]], "relaxed_in": "r²SCAN", "starting_structure": "a calculated one from the Alexandria database"}, "values": {"unscreened_plasma_energy_of_free_electrons_eV": 2.9, "lowest_plasmon_eV": 19.89, "interband_onset_eV": null, "reflectance_percent": {"450 nm": 48, "550 nm": 50, "633 nm": 53, "650 nm": 53}, "permittivity_at_633_nm": {"ε1": 4.4, "ε2": 22}, "dip_in_reflectance": {"wavelength_nm": 400, "reflectance_percent": 44}, "interband_ε2": {"0.5 eV": 43, "0.75 eV": 37, "1 eV": 36, "1.25 eV": 36, "1.5 eV": 30, "2 eV": 22, "3 eV": 15, "5 eV": 13}, "colour_CIELAB": {"L*": 76, "a*": 1, "b*": 2, "C*": 3}, "sunlight_absorbed_by_an_opaque_piece_percent": 45, "daylight_through_a_10_nm_film_percent": 22, "absorption_of_a_small_sphere_in_water_um2_per_um3": {"400 to 700 nm": 12, "700 to 1350 nm": 4.3}, "mean_interband_ε2_from_800_to_2500_nm": 36}, "ground_state": {"method": "r²SCAN", "program": "dft", "energy_above_hull_meV_per_atom": 49, "magnetic_order": "none"}, "notes_on_the_results": {"notes": ["The mean ε₁ first rises through zero at 0.58 eV, but with an ε₂ of 41 that is too damped to count as a plasmon. The lowest zero that is sharp, or has little loss, is the plasmon at 19.89 eV.", "Up to 8 eV, the mean ε₂ of the transitions between bands has a local peak of 22 at 3.7 eV. It is already over 1 at 0.3 eV, the lowest energy that is looked at, so no onset is given. A clear window, in which it stays under 1 just above the plasmon, is looked for only where the plasmon lies under 5 eV.", "The absorption of a small sphere of it in water has no strong, clear peak between 0.5 and 5 eV, but rises to 41 μm² per μm³ by 5 eV. The sphere's plasmon needs ε₁ near −3.5 and a small ε₂."]}, "run_times": {"this_property": ["r²SCAN single point with independent-particle optics (28 atoms, 6×6×6 k-mesh, 184 empty bands, k·p interpolation between the k-points): 37 min on 4 vCPUs (AMD EPYC)."]}}